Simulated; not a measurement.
{"formula": "TlAgTeO3", "space_group": "Iba2", "property": "spin–orbit splittings at the band edges", "method": {"name": "r²SCAN with spin–orbit coupling", "program": "dft", "known_error": "In our tests on 11 semiconductors with no atom heavier than tellurium, r²SCAN's split-off energies were typically 5% under the measured ones (in Carrier and Wei, arXiv:cond-mat/0403409), while its gaps are usually too narrow, and its spin splittings have had only one test against measurement (Sakano et al., arXiv:1205.3005)."}, "notes": ["The bands, and so the gap, were made self-consistent with spin–orbit coupling, with no atom moved.", "Coordinates of k are in the reciprocal axes of the conventional cell.", "The remaining notes are on the crystal's structure and ground state.", "r²SCAN+rVV10 puts Cu's and Ag's filled d levels too high, so such a compound's gap is typically 0.8 to 1.5 eV too narrow, and can close.", "With spin–orbit coupling a gap in r²SCAN+rVV10 is usually too narrow, so it needn't be nearer the real one than the gap without."], "caution": "The crystal's structure or ground state is in some doubt; see the notes after the results.", "values": {"r²SCAN_gap_without_the_coupling_eV": 2.59, "r²SCAN_gap_with_the_coupling_eV": 2.46, "valence_top_at": "near k = (0, 0, 0.5)", "conduction_bottom_at": "near k = (0, 0.35, 0.4)", "valence_spin_splitting_meV": 0, "conduction_spin_splitting_meV": 38}, "structure": {"cell": {"a": 11.119, "b": 14.885, "c": 5.036}, "sites": [["Tl", "8c", 0.1172, 0.0915, 0], ["Ag", "8c", 0.1138, 0.2385, 0.4719], ["Te", "8c", 0.133, 0.3961, 0.9539], ["O", "8c", 0.1082, 0.2721, -0.0046], ["O", "8c", 0.1532, 0.3941, 0.5825], ["O", "8c", 0.2019, 0.0995, 0.536]], "relaxed_in": "r²SCAN+rVV10", "starting_structure": "a calculated one from the Materials Project"}, "ground_state": {"method": "r²SCAN+rVV10", "program": "dft", "energy_above_hull_meV_per_atom": 50, "magnetic_order": "none"}, "notes_on_the_results": {"notes": ["Without the coupling, neither edge is a threefold level that lies clear of the other bands, so no split-off energy is given.", "Spins at the valence edge: the band's two branches lie within 1 meV of each other. The edge is a valley away from the k-points at which time reversal makes them meet, so it has no linear coefficient.", "Spins at the conduction edge: the band's two branches lie 38 meV apart. The edge lies 0.144 Å⁻¹ from the zone-boundary point k = (0, 0.5, 0.5), where time reversal makes them meet, and 141 meV lower than the band there. That is more than the splitting, so the edge has been moved by something else, and no linear coefficient describes it. Close to that point the band's branches part by 2αk, with α of 1.64 eV Å roughly along [0 1 3] and next to nothing across it, which doesn't count as the edge's.", "The remaining notes are on the crystal's structure and ground state.", "The ground state's band edges weren't searched for again with spin–orbit coupling, so its gap with that may be too wide."]}, "run_times": {"this_property": ["r²SCAN single point (24 atoms, 24 k-points): 25 s on 4 vCPUs (AMD EPYC).", "r²SCAN single point (24 atoms, 96 k-points): 20 s on 16 vCPUs (AMD EPYC).", "r²SCAN single point with band energies, 3 runs (24 atoms, 24 k-points): from 17 s (bands at 30 k-points) to 23 s (bands at 60 k-points) on 16 vCPUs (AMD EPYC), summing to 61 s.", "r²SCAN+SOC single point with band energies (24 atoms, 24 k-points, with a search for the band edges over many further k-points): 99 s on 16 vCPUs (AMD EPYC).", "Together these used 50 vCPU-minutes."]}}